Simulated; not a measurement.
{"formula": "Ga2Se3", "space_group": "Imm2", "property": "dielectric response", "method": {"name": "r²SCAN perturbation theory for the field, and r²SCAN+rVV10 finite displacements for the vibrations, at 0 K", "program": "dft", "known_error": "In our tests against measurements, in r²SCAN, electronic permittivities of main-group and closed-shell compounds were typically 4% too high (65 crystals), and static ones under 20 were 4% off (85, mostly measured at room temperature)."}, "notes": ["In our tests on crystals that have gaps under 1.5 eV and no Pb or Bi, the electronic permittivity was up to 40% off.", "The indices and the reflectance, at normal incidence, hold well below the gap and above the vibrations, and the polarisability is by Clausius and Mossotti's relation. A single permittivity is a mean over directions, and the single index and the reflectance follow from the mean electronic permittivity. The principal indices are listed lowest first, and the birefringence is their spread.", "Tensors have x along a and y in the plane of a and b, and a Born tensor is that of the atom at its site's listed position, with a row for each direction of the field. An element's sites are numbered in the structure's order.", "The listed frequencies are harmonic, at Γ and transverse, with each degenerate set given once. Stability away from Γ wasn't calculated.", "The static permittivity is for a cell that keeps its shape, so it leaves out any part from a piezoelectric strain."], "caution": "Some of these results are doubtful; see the notes after them.", "structure": {"cell": {"a": 3.834, "b": 11.57, "c": 5.556}, "sites": [["Ga", "4d", 0, 0.1599, 0], ["Se", "2a", 0, 0, 0.2563], ["Se", "4d", 0, 0.3412, 0.2237]], "relaxed_in": "r²SCAN+rVV10", "starting_structure": "a calculated one from the Materials Project"}, "values": {"static_permittivity": 10.3, "electronic_permittivity": 6.97, "ionic_permittivity": 3.32, "refractive_index": 2.64, "principal_refractive_indices": [2.618, 2.648, 2.653], "birefringence": 0.035, "reflectance_below_the_gap": 0.203, "electronic_polarisability_Å3_per_formula_unit": 19.6, "static_permittivity_tensor": [[12.2, 0, 0], [0, 9.39, 0], [0, 0, 9.22]], "electronic_permittivity_tensor": [[7.01, 0, 0], [0, 7.04, 0], [0, 0, 6.85]], "born_charges_e": [{"site": "Ga", "mean": 2.65, "tensor": [[2.78, 0, 0], [0, 2.74, -0.72], [0, 0.71, 2.43]]}, {"site": "Se1", "mean": -1.59, "tensor": [[-0.81, 0, 0], [0, -2.55, 0], [0, 0, -1.41]]}, {"site": "Se2", "mean": -1.86, "tensor": [[-2.38, 0, 0], [0, -1.47, -0.74], [0, -0.63, -1.73]]}], "infrared_active_frequencies_cm-1": [52, 111, 124, 143, 206, 207, 236, 240, 278, 283], "permittivity_that_each_adds": [0.62, 0.02, 0.19, 0.0, 0.02, 1.12, 0.35, 0.51, 0.39, 0.09], "other_optical_frequencies_cm-1": [82, 208], "highest_polar_longitudinal_frequency_cm-1": 306}, "measured": ["Measured on Ga2Se3 (phase not stated): electronic permittivity 8.9.", "Measured on Ga2Se3 (F-43m): refractive index 2.7 (Wemple-DiDomenico fit to the index from reflectance below the gap)."], "ground_state": {"method": "r²SCAN+rVV10", "program": "dft", "energy_above_hull_meV_per_atom": 7, "magnetic_order": "none"}, "notes_on_the_results": {"notes": ["The least direct gap is only 1.20 eV in r²SCAN, whose gaps are usually too narrow, so the electronic permittivity and the figures that follow from it may be too large. In our tests r²SCAN's ε∞ was 7% above measurement in GaAs, but 29% in Cu₂O, whose band edge has d states.", "Of the 3.32 that the ions add to the mean permittivity, 1.12 comes from the vibration at 207 cm⁻¹ (kinetic energy 52% Ga and 48% Se), 0.62 from that at 52 cm⁻¹ (89% Se and 11% Ga) and 0.51 from that at 240 cm⁻¹ (57% Se and 43% Ga). The polar vibrations' mean frequency, weighted by what each adds and taken over inverse squares, is 107 cm⁻¹.", "The lowest optical vibration's kinetic energy is 89% Se and 11% Ga, and the highest one's 64% Ga and 36% Se.", "The remaining notes are on the crystal's structure and ground state.", "The crystal lies 7 meV per atom above another structure of this formula, a measured one (COD 2020137) in space group Cc.", "At its size, the gap in r²SCAN+rVV10 is typically 20 to 40% too narrow, by our tests, and can be under half the real one."]}, "run_times": {"this_property": ["r²SCAN+rVV10 finite-difference Γ-point phonons with their ground state (5 atoms, 200 k-points): 37 s on 16 vCPUs (AMD EPYC).", "r²SCAN DFPT permittivity and Born charges with their ground state (5 atoms, 200 k-points, 1,372-point k-mesh for the density and further k-points of its own for the field's response): 61 s on 16 vCPUs (AMD EPYC).", "Together these used 26 vCPU-minutes."]}}